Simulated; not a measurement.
{"material": "amorphous Ge₃₀Sb₂₁Se₂₆S₂₃", "nominal_atomic_percent": {"Ge": 30.0, "S": 23.0, "Sb": 21.0, "Se": 26.0}, "how_its_cells_were_made": "A learned potential (a NEP) cooled 6 melts of about 100 atoms (starting temperature 1200 K) at 0.7 K/ps, under 0.3 GPa, and another, PET-MAD, annealed them. VASP, in r²SCAN+rVV10 without spin, then relaxed each glass's atoms and volume at 0 K. The melts were cooled under a load, which was chosen to bring six trial glasses near their measured densities. So fast a quench leaves more disorder than a real glass has, and the composition may really crystallise or unmix.", "cell": "Number 6 of 6. One cell's values scatter about the glass's.", "atoms_in_the_cell": {"Ge": 31, "S": 24, "Sb": 22, "Se": 27}, "structure": {"method": "A learned potential's quench, last relaxed in r²SCAN+rVV10 by our DFT code.", "cubic_cell_side_angstrom": 14.147, "positions_angstrom": {"Ge": [[8.91, 11.97, 6.26], [4.15, 3.18, 13.68], [10.87, 6.17, 14.09], [13.08, 12.49, 12.55], [7.19, 0.96, 5.96], [12.22, 7.03, 8.09], [7.03, 9.72, 0.24], [2.98, 10.75, 5.62], [9.77, 9.77, 11.09], [10.23, 8.71, 5.6], [1.69, 11.67, 8.84], [8.33, 8.31, 12.74], [0.01, 9.97, 3.11], [0.19, 9.64, 8.39], [5.48, 13.79, 0.31], [1.63, 9.11, 0.05], [11.1, 2.94, 0.97], [5.58, 4.7, 6.65], [12.96, 4.39, 1.81], [1.6, 7.69, 3.83], [0.59, 5.78, 0.7], [7.77, 2.58, 0.67], [10.98, 9.0, 9.01], [10.79, 4.16, 9.18], [10.15, 12.25, 11.57], [4.97, 9.78, 2.81], [0.34, 13.26, 4.84], [8.52, 3.7, 12.79], [7.38, 4.03, 10.59], [0.82, 10.75, 12.41], [7.28, 9.45, 3.81]], "S": [[14.04, 2.61, 6.91], [9.04, 14.02, 5.3], [13.95, 7.89, 0.74], [9.24, 8.62, 7.59], [8.81, 5.32, 9.5], [10.39, 8.41, 0.45], [11.4, 0.89, 1.73], [7.13, 2.26, 9.17], [13.54, 0.5, 13.16], [2.04, 13.14, 0.49], [2.09, 10.17, 1.98], [5.68, 6.65, 7.77], [0.71, 10.88, 5.37], [12.1, 13.02, 10.63], [9.27, 3.56, 2.09], [2.45, 6.04, 2.2], [12.27, 10.64, 8.29], [2.57, 2.47, 1.19], [10.95, 5.33, 7.27], [12.19, 6.04, 3.11], [3.83, 12.32, 4.3], [4.87, 1.09, 12.77], [10.72, 3.05, 12.85], [5.71, 13.94, 7.18]], "Sb": [[8.1, 14.07, 0.69], [5.1, 11.31, 13.4], [4.82, 4.73, 11.12], [2.01, 0.65, 12.63], [7.49, 10.29, 9.57], [8.33, 0.05, 11.94], [2.65, 12.27, 11.28], [2.92, 4.22, 3.94], [4.01, 0.42, 5.52], [3.6, 6.46, 9.08], [6.21, 12.45, 11.02], [4.08, 8.7, 10.9], [12.86, 4.73, 10.91], [3.52, 7.23, 13.35], [4.14, 2.26, 9.6], [13.2, 5.07, 5.15], [7.9, 3.32, 7.07], [3.45, 0.32, 2.02], [13.87, 0.43, 1.57], [11.81, 1.78, 6.18], [11.89, 9.35, 12.95], [0.05, 0.96, 8.72]], "Se": [[12.58, 7.91, 5.83], [8.76, 7.54, 4.17], [12.51, 13.47, 6.47], [5.94, 1.35, 3.97], [11.13, 11.85, 13.88], [14.09, 3.1, 3.48], [1.53, 2.62, 10.22], [8.37, 5.94, 13.81], [5.8, 3.71, 1.27], [1.99, 13.76, 7.63], [10.66, 10.94, 4.99], [1.62, 5.9, 5.64], [5.25, 5.35, 4.37], [8.28, 10.75, 2.03], [6.92, 10.82, 5.73], [3.7, 10.66, 7.87], [3.79, 8.58, 4.78], [10.71, 1.81, 8.61], [8.89, 12.45, 8.6], [14.12, 5.92, 8.99], [13.08, 12.38, 2.76], [11.42, 6.73, 11.71], [3.65, 3.42, 7.29], [5.61, 7.98, 1.2], [0.47, 9.0, 10.82], [1.45, 5.44, 12.71], [6.58, 7.83, 11.02]]}}, "density": {"method": "The volume that VASP's r²SCAN+rVV10 gave after the learned potential's quench.", "known_error": "It was about 4% under the measured density in 32 chalcogenide glasses and films.", "g_per_cm3": 4.59}, "thermal_conductivity": {"method": "Calculated by the harmonic theory of Allen and Feldman, in r²SCAN+rVV10 without spin, by our plane-wave PAW DFT code. That relaxed the cell's atoms again at its volume, to 0.003 eV/Å, and found its force constants by perturbation theory, at 300 eV and Γ. They were interpolated to 4×4×4 wavevectors, with the long-ranged forces of the Born charges. A mode's diffusivity sums its couplings to the others by the heat flux, and we gave that sum's delta function a Gaussian's standard deviation of 0.44 meV, which is four spacings of the lower half of the modes. The modes have Bose–Einstein statistics, and the structure is frozen at every temperature. Anharmonicity, the long free paths of sound waves, any electrons' heat and a film's interfaces are left out.", "known_error": "It usually reads low, and it failed its check on changes. For about 35 chalcogenide glasses and films at room temperature, it gave a median of about 0.75 of the measured value, and 0.6 to 1.15 for eight in ten. Most bulk selenides read about 0.7, as did Ge₂Sb₂Te₅, the best-measured film, while one laboratory's films and two Te-rich glasses mostly read high. It followed the changes among bulk Ge–Ga–Se glasses, but among like tellurides it did worse than assuming none. Other temperatures are unchecked, and many such glasses soften or crystallise below 600 K.", "at_300_k_w_per_m_k": 0.188, "along_x_y_and_z_at_300_k_w_per_m_k": [0.187, 0.182, 0.194], "by_temperature_w_per_m_k": {"100 K": 0.165, "150 K": 0.178, "200 K": 0.183, "250 K": 0.186, "300 K": 0.188, "400 K": 0.189, "500 K": 0.19, "600 K": 0.19}}, "dielectric_response": {"method": "Perturbation theory in r²SCAN+rVV10 by our DFT code, on one shifted k-point, with the ions' part from the harmonic modes at Γ. One soft mode can dominate that part in a cell.", "known_error": "These weren't checked against measurements, and defect levels in a quenched cell's gap can inflate them. In 99 chalcogenide cells the electronic constant was a median 6% above that of a method in VASP, and the static one 9%. In this cell, the program warned that the k-points may be too few for this response.", "electronic_dielectric_constant": 11.7, "static_dielectric_constant": 22.9, "mean_born_charges_e": {"Ge": 2.13, "S": -2.17, "Sb": 1.87, "Se": -2.03}}, "run_times": ["r²SCAN+rVV10 relaxation, perturbation theory with a field and Allen–Feldman sums in our DFT code (104 atoms): 840 s on 16 vCPUs (AMD EPYC)."]}